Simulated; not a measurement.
{"formula": "Cs3Cu2MnCl9", "space_group": "P-3m1", "property": "relaxed structure and formation energy", "method": {"name": "r²SCAN+U+rVV10 (U = 1.7 eV on Mn)", "program": "dft", "known_error": "On oxides and halides with a U in our tests, it missed measured formation enthalpies by 0.03 eV per atom and volumes by 2% on average. Its competing phases and elements may have used any of our builds. Put on one zero, their energies agreed within 0.13 meV per atom in nine of ten, but about one magnetic run in fifty ended in another state."}, "notes": ["A learned potential took the relaxation's first steps, and DFT finished it. No distortion of lower symmetry was looked for, except any that an order of spins or orbitals brings, so the crystal may be unstable against one.", "The hull is built from a list of measured and predicted phases of these elements, in the same method. Most of those were relaxed by a learned potential and then loosely by DFT, which in a few left the potential's cell as it was.", "The energies of the metals with a U, and of O₂, F₂ and Cl₂, each have a shift that is fitted to measured formation enthalpies.", "The states at the Fermi level are averaged over about 0.1 eV.", "A label such as Cs1 counts that element's sites, in the structure's order.", "The formation energy is relative to bcc Cs, fcc Cu, Mn's fitted energy and Cl₂'s fitted energy.", "Our list of phases has no other structure of this formula, so none was compared.", "r²SCAN binds monovalent Cu in halides too weakly against divalent Cu and the metal, by 0.3 to 0.5 eV for each Cu atom in our tests against measurement. So it makes the real CuCl, CuBr and CuI unstable, and halides with less Cu too stable.", "r²SCAN+U+rVV10 can choose the wrong magnetic order, or give one to a crystal that really has none."], "caution": "Some of these results are doubtful; see the notes after them.", "structure": {"cell": {"a": 7.006, "c": 8.576}, "sites": [["Cs", "1a", 0, 0, 0], ["Cs", "2d", "1/3", "2/3", 0.3316], ["Cu", "2d", "1/3", "2/3", 0.8401], ["Mn", "1b", 0, 0, 0.5], ["Cl", "3e", 0.5, 0, 0], ["Cl", "6i", 0.1684, 0.8316, 0.6687]], "relaxed_in": "r²SCAN+U+rVV10 (U = 1.7 eV on Mn)", "before_relaxation": {"source": "a calculated one from the Alexandria database", "space_group": "P-3m1", "cell": {"a": 7.579, "c": 9.212}, "sites": [["Cs", "1a", 0, 0, 0], ["Cs", "2d", "1/3", "2/3", 0.3643], ["Cu", "2d", "1/3", "2/3", 0.9598], ["Mn", "1b", 0, 0, 0.5], ["Cl", "3e", 0.5, 0, 0], ["Cl", "6i", 0.1447, 0.8553, 0.647]]}}, "values": {"formation_energy_eV_per_atom": -1.577, "energy_above_hull_meV_per_atom": 25, "band_gap_eV": 0.0, "states_at_fermi_level_per_eV_per_atom": 0.17, "unenhanced_sommerfeld_coefficient_mJ_per_K2_per_mol_of_atoms": 0.41, "density_g_per_cm3": 4.1, "volume_Å3_per_atom": 24.3, "magnetic_order": "ferrimagnetic", "kind_of_order_is_decided_in_this_method": true, "net_moment_μB_per_formula_unit": 3.0, "dimensions_of_bonding": 3, "is_polar": false, "nearest_neighbours_Å": {"Cu–Cl": 2.44, "Mn–Cl": 2.5, "Cs–Cl": 3.49}, "neighbours": {"Cs1": "12 Cl at 3.50 Å [CsCl₁₂ cuboctahedron]", "Cs2": "12 Cl (3 at 3.49, 6 at 3.50 and 3 at 3.52 Å) [CsCl₁₂ cuboctahedron]", "Cu": "6 Cl (3 at 2.44 and 3 at 2.48 Å) [CuCl₆ octahedron]", "Mn": "6 Cl at 2.50 Å [MnCl₆ octahedron]", "Cl1": "2 Cu at 2.44 Å (180° apart) and 4 Cs (2 at 3.49 and 2 at 3.50 Å)", "Cl2": "1 Cu at 2.48 Å, 1 Mn at 2.50 Å (Cu–Cl–Mn 179°) and 4 Cs (3 at 3.50 and 1 at 3.52 Å)"}, "lowest_mixture_of_other_formulas": [{"formula": "CsCuCl3", "space_group": "P6_122", "share_of_atoms": 0.667, "formation_energy_eV_per_atom": -1.411, "structure_is_from": "the Materials Project"}, {"formula": "CsMnCl3", "space_group": "R-3m", "share_of_atoms": 0.333, "formation_energy_eV_per_atom": -1.982, "structure_is_from": "the Materials Project"}], "energy_above_that_mixture_meV_per_atom": 25}, "notes_on_the_results": {"notes": ["The crystal's relaxation moved far from the starting structure.", "Through its 6 Cl, Cu shares corners with 3 Cu (Cu–Cl–Cu 180°) and 3 Mn. Through its 6 Cl, Mn shares corners with 6 Cu. That count leaves out Cs.", "Occupations of the d shells' natural orbitals, out of 1 for each spin, with U = 1.7 eV on Mn: Mn, majority 1.00 × 3, 0.94 × 2 and minority 0.12 × 2, 0.03 × 3.", "The electrons with a U may settle in several states, and this is the lowest that a search found in this cell.", "Its Fermi level lies about 1.0 eV below a gap of about 2.1 eV, with 2 holes between them for every 15 atoms.", "The crystal comes out as a metal with its U, which suits insulators: a U favours moments, and an order of charges or orbitals that would open a gap can be missed."]}, "run_times": {"relaxation_and_ground_state": ["The learned potential PET-OMat, first guess at the structure, which DFT may not use (15 atoms): 9 s on 4 vCPUs (Intel Xeon).", "r²SCAN+U+rVV10 single point (15 atoms, 18 k-points, spin-polarised): 2.7 min on 4 vCPUs (Intel Xeon).", "r²SCAN+U+rVV10 single point, 4 runs (spin-polarised, light settings): from 58 s to 3.6 min (both of those: 30 atoms, 32 k-points) on 16 vCPUs (Intel Xeon), summing to 7.5 min.", "r²SCAN+U+rVV10 search for the lowest filling of the orbitals, 2 runs (15 atoms, 9 k-points, spin-polarised, light settings): 47 s to 13 min each on 4 vCPUs (Intel Xeon).", "r²SCAN+U+rVV10 single point, 10 runs (15 atoms, spin-polarised): from 21 s (18 k-points, light settings) to 71 s (4×4×4 k-mesh, light settings) on 4 vCPUs (Intel Xeon), summing to 7.4 min.", "r²SCAN+U+rVV10 single point, 13 runs (spin-polarised): from 6 s (15 atoms, 36 k-points, light settings) to 2.9 min (60 atoms, 96 k-points) on 16 vCPUs, summing to 9.7 min.", "r²SCAN+U+rVV10 relaxation, 2 runs (15 atoms, spin-polarised): 33 s (135 k-points, 2 steps) and 72 s (100 k-points, 10 steps) on 16 vCPUs (Intel Xeon).", "r²SCAN+U+rVV10 single point with band energies, 2 runs (15 atoms, 384 k-points, spin-polarised): 37 s (bands at 16 k-points) and 52 s (bands at 104 k-points) on 16 vCPUs (Intel Xeon).", "Together these used 7.0 vCPU-hours."]}}